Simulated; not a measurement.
{"formula": "Ba3CrTi2O9", "space_group": "C2/m", "property": "dielectric response", "method": {"name": "r²SCAN+U (U = 1 eV on Cr and 1.4 eV on Ti) finite displacements for the vibrations and the Born charges, by forces and Berry phases, and HSE06 perturbation theory for the electronic permittivity, at 0 K, in its magnetic order", "program": "dft", "known_error": "In our tests of this method on magnetic insulators in which HSE06 gave a value, most of them with a U, the electronic permittivity was typically 5% from the measured one (12 crystals, whose mean errors reached 10%), and the static one typically 7% (15, many measured at room temperature, whose mean errors reached 21%)."}, "notes": ["Perturbation theory here doesn't take r²SCAN with spin, so the electronic permittivity is HSE06's, on the same structure.", "The indices and the reflectance, at normal incidence, hold well below the gap and above the vibrations, and the polarisability is by Clausius and Mossotti's relation. A single permittivity is a mean over directions, and the single index and the reflectance follow from the mean electronic permittivity. The principal indices are listed lowest first, and the birefringence is their spread.", "Tensors have x along a and y in the plane of a and b, and a Born tensor is that of the atom at its site's listed position, with a row for each direction of the field. An element's sites are numbered in the structure's order.", "The listed frequencies are harmonic, at Γ and transverse, with each degenerate set given once, and a negative one is imaginary. Stability away from Γ wasn't calculated.", "The remaining notes are on the crystal's structure and ground state.", "r²SCAN+U can choose the wrong magnetic order, or give one to a crystal that really has none.", "With a U, an order of the d orbitals can distort a crystal far more than it really does."], "caution": "Some of these results are doubtful; see the notes after them.", "values": {"static_permittivity": null, "electronic_permittivity": 5.85, "ionic_permittivity": null, "refractive_index": 2.42, "principal_refractive_indices": [2.347, 2.449, 2.461], "birefringence": 0.114, "reflectance_below_the_gap": 0.172, "electronic_polarisability_Å3_per_formula_unit": 27.8, "static_permittivity_tensor": null, "electronic_permittivity_tensor": [[5.66, 0, 0.23], [0, 6.06, 0], [0.23, 0, 5.85]], "born_charges_e": [{"site": "Ba1", "mean": 2.77, "tensor": [[2.73, 0, 0.27], [0, 2.61, 0], [-0.11, 0, 2.97]]}, {"site": "Ba2", "mean": 2.75, "tensor": [[2.75, 0, -0.11], [0, 2.85, 0], [0.08, 0, 2.65]]}, {"site": "Cr", "mean": 6.3, "tensor": [[5.46, 0, 0.94], [0, 7.39, 0], [1.0, 0, 6.05]]}, {"site": "Ti", "mean": 7.4, "tensor": [[7.2, 0, 0.27], [0, 7.49, 0], [0.26, 0, 7.52]]}, {"site": "O1", "mean": -3.33, "tensor": [[-4.39, 0, 1.52], [0, -2.2, 0], [1.72, 0, -3.41]]}, {"site": "O2", "mean": -3.37, "tensor": [[-2.68, 1.03, -1.04], [0.92, -3.9, 1.36], [-1.06, 1.58, -3.55]]}, {"site": "O3", "mean": -2.96, "tensor": [[-4.08, 0, 1.55], [0, -1.88, 0], [1.46, 0, -2.91]]}, {"site": "O4", "mean": -3.35, "tensor": [[-2.55, -1.02, -1.02], [-1.09, -4.23, -1.53], [-1.02, -1.43, -3.26]]}], "infrared_active_frequencies_cm-1": [-200, -191, 69, 124, 127, 132, 182, 182, 185, 228, 234, 244, 298, 312, 320, 323, 342, 347, 394, 403, 428, 442, 470, 476, 478, 479, 733], "permittivity_that_each_adds": null, "other_optical_frequencies_cm-1": [121, 123, 124, 204, 235, 240, 243, 346, 364, 385, 427, 434, 451, 480, 701], "highest_polar_longitudinal_frequency_cm-1": 742}, "structure": {"cell": {"a": 9.765, "b": 5.601, "c": 6.883, "beta": 90.5}, "sites": [["Ba", "2a", 0, 0, 0], ["Ba", "4i", 0.3336, 0, 0.6647], ["Cr", "2c", 0, 0, 0.5], ["Ti", "4i", 0.3311, 0, 0.168], ["O", "2b", 0, 0.5, 0], ["O", "4e", 0.25, 0.25, 0], ["O", "4i", 0.1705, 0, 0.3314], ["O", "8j", 0.0802, 0.2438, 0.6626]], "relaxed_in": "r²SCAN+U (U = 1 eV on Cr and 1.4 eV on Ti)", "starting_structure": "a calculated one from the Alexandria database"}, "ground_state": {"method": "r²SCAN+U", "program": "dft", "energy_above_hull_meV_per_atom": 42, "magnetic_order": "antiferromagnetic"}, "notes_on_the_results": {"notes": ["The static permittivity is too unsure to count as a result. A vibration at Γ is imaginary, at 200i cm⁻¹, so in r²SCAN+U the crystal would distort, unless zero-point motion or heat holds it. The ions' response holds only at a minimum. Moving the atoms along the vibration at 200i cm⁻¹ would lower the space group to C2. From the electrons and the real vibrations alone, the static permittivity would be 10.8 along b, and from 10.2 to 396 in the plane of a and c, with a mean of 139. That leaves out a polar vibration that came out imaginary or at zero, so a real crystal's value may be far higher for a field along that vibration's dipole.", "The lowest optical vibration's kinetic energy is 55% O and 36% Ti, and the highest one's 97% O.", "By site, the lowest vibration's kinetic energy is 44% O4 and 36% Ti.", "Where the gap without exact exchange is narrow or closed, as it is here, HSE06's electronic permittivity can be far off.", "Whether it has a gap depends on its magnetic state, since it is a metal in at least one other that was tried.", "The structure's symmetry forbids piezoelectricity.", "A comparison in PBEsol, with a U of 2.8 eV on Cr, on the crystal relaxed again, gave no result. In PBEsol+U the least direct gap is only 0.17 eV, under our limit of 0.3 eV, below which the response to a field may not be converged. That relaxation, and any run in PBEsol with phonons or Berry phases, count in this record's times, but not in its values.", "The remaining notes are on the crystal's structure and ground state.", "The crystal's structure is within 0.1 Å of space group P-3m1.", "The crystal's relaxation began in space group P-3m1 with 15 atoms in the primitive cell, and didn't keep that symmetry.", "In our tests on oxides of tetravalent or pentavalent Cr, so narrow a gap in r²SCAN with a U was typically a quarter of HSE06's. So it may be several times too narrow, though the only one that we could set against measurement was too wide."]}, "run_times": {"this_property": ["r²SCAN+U finite-difference Γ-point phonons with their ground state (30 atoms, 120 k-points, spin-polarised): 22 min on 16 vCPUs (AMD EPYC).", "r²SCAN+U single point with Berry-phase polarisation, 28 runs (30 atoms, 7×7×7 k-mesh, spin-polarised): 50 s to 6.7 min each on 16 vCPUs, summing to 99 min.", "HSE06 single point (30 atoms, 24 k-points, spin-polarised): 13 min on 16 vCPUs (AMD EPYC).", "HSE06 DFPT permittivity and Born charges with their ground state (30 atoms, 24 k-points, spin-polarised): 44 min on 32 vCPUs (AMD EPYC).", "PBEsol+U single point, 5 runs (30 atoms, 36 k-points, spin-polarised): 35 to 71 s each on 4 vCPUs, summing to 3.9 min.", "PBEsol+U single point, 2 runs (30 atoms, spin-polarised): 29 s (192 k-points) and 31 s (120 k-points) on 16 vCPUs (AMD EPYC).", "PBEsol+U search for the lowest filling of the orbitals (30 atoms, 12 k-points, spin-polarised, light settings): 93 s on 4 vCPUs (AMD EPYC).", "PBEsol+U relaxation (30 atoms, 45 k-points, spin-polarised, 7 steps): 27 s on 16 vCPUs (AMD EPYC).", "PBEsol+U single point with band energies, 2 runs (30 atoms, 120 k-points, spin-polarised): 23 s (bands at 10 k-points) and 53 s (bands at 111 k-points) on 16 vCPUs.", "Together these used 60 vCPU-hours."]}}